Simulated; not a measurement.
{"formula": "BiBO3", "space_group": "P2_1/c", "property": "point defect", "of": {"defect": "F on O's site", "site": ["O", "4e", 0.1651, 0.6229, 0.4663]}, "method": {"name": "HSE06 supercell at one k-point, with the atoms held where r²SCAN left them after a search in PBEsol, and corrected for its size", "program": "VASP 6.6.1, with our DFT code for the band gap and the permittivities, and pydefect 0.10.1 for the correction"}, "notes": ["Only the nearest neighbours are listed, so longer bonds may be left out.", "In such a compound of Bi, HSE06's gap may be too wide as well as too narrow, and the levels' depths err with it.", "The remaining notes are on the crystal's structure and ground state.", "With spin–orbit coupling a gap in r²SCAN is usually too narrow, so it needn't be nearer the real one than the gap without."], "values": {"host_band_gap_eV": 4.43, "stable_charges": [1, -1], "further_charges_may_be_stable": true, "transition_levels": [{"charges": "+1/-1", "above_valence_band_eV": 3.24, "below_conduction_band_eV": 1.19}]}, "structure": {"cell": {"a": 6.616, "b": 5.052, "c": 8.321, "beta": 109.25}, "sites": [["Bi", "4e", 0.2414, 0.2395, 0.1237], ["B", "4e", 0.2895, 0.7472, 0.8878], ["O", "4e", 0.1651, 0.6229, 0.4663], ["O", "4e", 0.2614, 0.0223, 0.363], ["O", "4e", 0.4296, 0.615, 0.3281]], "relaxed_in": "r²SCAN", "starting_structure": "a measured one from the Crystallography Open Database"}, "ground_state": {"method": "r²SCAN", "program": "our DFT code", "energy_above_hull_meV_per_atom": 0, "magnetic_order": "none"}, "notes_on_the_results": {"notes": ["Charges from +1 to −1 were calculated, in a supercell of 80 atoms whose images lie 10.1 Å apart. There, at one mean-value k-point, away from Γ, VASP relaxed 13 defect structures with PBEsol, and then, with r²SCAN, the best at each charge that the defect held. A relaxation stops, often at its first step in the second functional, once it is predicted to gain under 4 meV more in the first or 8 meV in the second, and that gain is counted. One that runs out of steps may have up to 50 meV left. The size correction (after Kumagai and Oba) uses a static permittivity of 12 to 24 by axis. Of three sites it is on the one that is lowest at a charge of +1, by 0.02 and 0.06 eV in PBEsol. Its other charges were started only there, and on another site its levels may differ.", "VASP then ran HSE06 on three of the defect's structures and on the perfect cell, with the atoms held. Those are the states that were stable in r²SCAN or might become so, and the hybrid hasn't tested any other charge. The valence-band top is the perfect cell's highest level, moved by r²SCAN's step from its k-point to the true top, and the gap of 4.4 eV is HSE06's by our DFT code. These values leave out spin–orbit coupling, which narrows the ground state's gap by 0.46 eV.", "As the Fermi level rises through the gap, the defect's charge goes from +1 to −1. (+1/−1) lies 3.24 eV above the valence-band top and 1.19 eV below the conduction-band bottom. It takes more than one electron at once, but there the charge 0 lies 0.04 eV higher, so near that a negative U isn't shown.", "Counting from the valence-band top, the study from r²SCAN's energies, in the same gap, has (+1/−1) at 3.17 eV.", "At a charge of +1, it has 1 B at 1.43 Å, where O had 1 B at 1.37 Å. At a charge of −1, it has 1 B at 1.49 Å, where O had 1 B at 1.37 Å, and lies 1.7 Å off the site.", "The remaining notes are on the crystal's structure and ground state.", "Without spin–orbit coupling, a wide gap in r²SCAN of an oxide of Bi is typically within about 10% of the measured edge of absorption."], "on_the_method": {"known_error": "Twenty donors' levels were 0.13 eV from measured ones on average, but the eight deeper than 0.1 eV were 0.3 off and the worst 1.2."}}, "run_times": {"this_property": ["Our DFT code, r²SCAN single point, 2 runs (20 atoms): 7 s (36 k-points) and 19 s (150 k-points) on 4 vCPUs.", "Our DFT code, HSE06 single point with band energies (20 atoms, 24 k-points, bands at 3 k-points): 1.8 min on 16 vCPUs (Intel Xeon).", "Our DFT code, r²SCAN single point with band energies (20 atoms, 72 k-points, bands at 4 k-points): 21 s on 4 vCPUs (AMD EPYC).", "Our DFT code, r²SCAN DFPT Γ-point phonons, permittivity and Born charges with their ground state (20 atoms, 36 k-points, further k-points of its own for the field's response): 41 s on 16 vCPUs (AMD EPYC).", "pydefect, finite-size charge corrections, 14 runs: 2 to 3 s each on 4 vCPUs (AMD EPYC), summing to 32 s.", "Its runs, timed or not, include those on the perfect crystal, and the semilocal search for the defect's structures."]}}